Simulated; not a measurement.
{"formula": "Ca3GeO", "space_group": "Pnma", "property": "band gap", "method": {"name": "HSE06, without phonons or spin–orbit coupling, but for the values that name the coupling", "program": "dft"}, "notes": ["In our tests on 16 gaps under 4 eV, HSE06 with the coupling was 0.2 eV narrower than measured on average, and it can be 1 eV narrower in an ionic crystal."], "structure": {"cell": {"a": 6.649, "b": 9.413, "c": 6.669}, "sites": [["Ca", "4c", 0.002, 0.25, 0.0384], ["Ca", "8d", 0.2353, 0.0195, 0.7352], ["Ge", "4c", 0.4934, 0.25, -0.0011], ["O", "4a", 0, 0, 0]], "relaxed_in": "r²SCAN", "starting_structure": "a measured one from the Crystallography Open Database"}, "values": {"band_gap_eV": 0.68, "gap_type": "direct", "valence_top_at": "Γ", "conduction_bottom_at": "Γ", "least_direct_gap_eV": 0.68, "band_gap_with_spin_orbit_eV": 0.63}, "measured": ["The measured optical gap is 0.8 eV, from a Tauc plot for a direct gap, at room temperature, by diffuse reflectance, on a pressed powder, for the crystal whose published structure has space group Imma (Ohashi et al., 2020).", "A measured optical gap includes the effect of vibrations, which usually narrow it, by as much as 1 eV in the widest gaps. The exciton's binding lowers it too, and only some calculations include that. It can lie above a calculated one where the gap is indirect or forbidden, or where it is read from a Tauc plot, which depends on the kind of transition that is assumed."], "ground_state": {"method": "r²SCAN", "program": "dft", "energy_above_hull_meV_per_atom": 0, "band_gap_eV": 0.43, "magnetic_order": "none"}, "notes_on_the_results": {"notes": ["The gap with spin–orbit coupling is HSE06's, less the 0.05 eV that the coupling takes from the gap in r²SCAN on this structure."], "on_the_method": {"known_error": "In our tests on 27 semiconductors to which it gave under 1 eV, HSE06 missed the measured gap by 0.2 eV on average."}}, "run_times": {"this_property": ["HSE06 single point (20 atoms, 32 k-points): 2.0 min on 16 vCPUs (AMD EPYC).", "r²SCAN+SOC single point with band energies (20 atoms, 36 k-points, with a search for the band edges): 5.8 min on 16 vCPUs (AMD EPYC).", "Together these used 2.1 vCPU-hours.", "Of these, the runs added for a study of the band edges with spin–orbit coupling used 92 vCPU-minutes."]}}